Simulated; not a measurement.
{"property": "capture of carriers at a defect's level", "host": "zinc-blende BAs", "formula": "BAs", "space_group": "F-43m", "defect": "Co on a site of B", "symbol": "Co_B", "level": "(0/-1)", "series": ["Capture at the levels of Co_B in zinc-blende BAs", "Capture at the (0/-1) level of Co_B in zinc-blende BAs, alone and with a neighbouring defect", "Capture at the (0/-1) level of defects on a site of B in zinc-blende BAs", "Capture at the (0/-1) level of Co on a cation's site, in several hosts"], "method": "Every value is calculated by DFT, and not measured, in our plane-wave PAW DFT code. Each is under its method's name: the screened hybrid HSE06; DD-r²SCAN, which is r²SCAN with a share of 1/ε∞ = 0.107 of unscreened exact exchange; the middle-range hybrid HISS; or plain r²SCAN, whose gap is too narrow. The cell has 216 sites, on r²SCAN's lattice, with a shifted 2×2×2 k-mesh and smooth cutoffs centred on 390 eV (HSE06 and HISS) and 510 eV (DD-r²SCAN and r²SCAN). The defect's runs and the band edges take large frozen cores for As. Each charge's start came from a search of many sites, shapes and spins in r²SCAN and HSE06. HSE06 relaxed those starts. To find two states that a downhill path joins, one charge's structure is then given the other charge and relaxed. Each method relaxed both states at those spins, and followed each along the line through the minima, with closed shells kept unpolarised. Lower electronic states were searched for at both minima's structures, and not at the other points. The points take a looser SCF tolerance than the default, which moved a test's energy by under 0.2 meV. Where the carrier leaves its orbital on the defect, the difference of the two curves is extended as a straight line. Levels have Kumagai and Oba's correction (Phys. Rev. B 89, 195205), and count from that method's own band edges. The ions beyond the cell are added, as a second vibration that a point charge displaces, to the relaxation energies, Huang–Rhys factors, light, barriers and cross-sections. Cross-sections follow Alkauskas, Yan and Van de Walle (Phys. Rev. B 90, 075202), on each method's anharmonic curves. All take HSE06's electron–phonon coupling with the bands within 26 meV of the edge, uncorrected for the cell's charge, and a point charge's Sommerfeld factor at HSE06's harmonic mean mass. That analysis is by our own code. There is no spin–orbit coupling, dispersion term, vibrational entropy or narrowing of the gap by vibrations.", "lab_check": {"result": "This kind missed most of the marks that were set before it was compared with measurements. Only its levels passed. The figures are HSE06's, mostly for Si, Ge and GaN, and no gate oxide or silicon nitride was checked.", "levels": "Passed in HSE06 and DD-r²SCAN, and missed in the other two. 55 of 57 were found, and missed by 0.13 eV on average (10% of the gap), and by up to 0.67. DD-r²SCAN's missed by 0.13, HISS's by 0.18 and r²SCAN's by 0.28. Differences within a host missed by 0.14 eV, which is 90% of their mean size, though those over 0.2 eV had the right sign in 93% of pairs. The only three in oxides (Ga₂O₃ and ZnO) were all about 0.4 eV too shallow (34 to 71% of their depth). HSE06's gaps of GaN and AlN are 8% too narrow, and the other hybrids' 5 to 16% too wide. Oxides' gaps may be further off.", "relaxation_energies": "Missed. 20 were too large by 0.17 eV on average (53% of the measured mean), as an offset and not a factor, and the other hybrids' were larger still. In GaN about 0.07 eV of that comes from how the measured ones are defined. Changes within a host were good to 28%, and those over 0.1 eV had the right sign in 96% of pairs. Ten phonon energies were 37% too low, largely as they leave out the ions beyond the cell.", "light": "Missed. All 16 energies were too low, by 0.45 eV on average (17%; DD-r²SCAN's missed by 12% and HISS's by 11%) and by up to 1.3 in ZnO, though changes over 0.2 eV within a host all had the right sign. Ten widths in GaN were within 11% on average, but their order was unreliable.", "cross_sections": "Missed badly. 30 of 44 got a value. The 16 that release under three times their relaxation energy were off by a median factor of 10, and by up to 10⁵. The other 14 were off by a median factor of about 6,000, and by up to 10¹⁰ or more, nearly all too low, as were all 7 at attractive centres.", "barriers": "Missed. The cross-sections' own had a value for only 11, which missed by 0.02 eV on average, or as much as their size. Of the 16 classical barriers on the curves, 8 were under 0.1 eV, and the rest were 0.12 to 2.3 eV. So a high barrier or a small cross-section here doesn't show that the real capture is slow."}, "known_error": "A random sample, of 69 levels of 25 defects, was repeated in HSE06 in a cell about twice as large, at one k-point. In gaps over 2 eV the levels moved by 0.3% of the gap on average, the relaxation energies by 1.5% of their mean and the barriers by 5% of theirs. In narrower gaps those were 1.3%, 7% and 27%, the last mostly in a few cases. Cross-sections typically moved under twofold, but at worst by over 10⁵ (in Ge). By the later, fuller set of those repeats, about one in nine distances between the minima, and one in seven Huang–Rhys factors, moved by 10% or more. Searching 26 crossings in all coordinates changed their barriers by about 20% of their mean, and lowered 5 by over 0.1 eV. In a small cell, VASP's HSE06 repeated 172 sums of the two relaxation energies to 0.3% of their mean in the wider gaps, and to 0.5% in the narrower. In one more it ended in another electronic state, and was 55% higher. A barrier that rests on an extended curve is rough. Searching 47 defects again, with three times the random moves, found a state that was over 0.1 eV lower at 5 of their 154 stable charges (3%), all in oxides.", "definitions": "Q is the mass-weighted distance along the straight line from the higher charge's minimum (x = 0) to the lower's (x = 1). A charge's relaxation energy is its energy at the other's structure above its own minimum. Its phonon energy is from the cell's curvature along Q about that minimum, and its Huang–Rhys factor counts the phonons in its relaxation. A barrier on the curves is the least classical energy at which the two states meet, with the carrier at its band's edge. Tunnelling or a crossing off the line can make a real activation energy far lower, and a repulsive centre's field adds to it. Marcus's is (released − λ)²/4λ, for the mean relaxation energy λ, where the two are within twofold. A capture is inverted if it releases more than the final charge's relaxation energy. Light's energies are vertical ones, between the level and that band's edge. They're given where they lie in the gap and both charges keep the carrier on the defect, and don't show that it glows. A width is at half height, for a Gaussian. It takes one vibration along the line for all those in the cell, and so is narrower than they would give wherever soft and stiff ones both take part. A cross-section is for direct capture by many phonons alone, into one final structure, and is the coefficient over √(3kT/m), with the density-of-states mass. It leaves out capture through excited or hydrogen-like states, other vibrations, Auger capture and light, so a real one can be far larger. The carrier is taken to be in its band, though many oxides trap holes by themselves. A host's atom between the sites, with an empty site beside it, has sometimes just swung aside by about 1 Å, with its bonds whole. A small v is a vacancy.", "notes_with_values_in_HSE06_unless_they_name_another_method": ["Some of these results are doubtful; see the notes after them."], "band_gap_eV": {"HSE06": 1.82, "DD-r²SCAN": 1.88, "HISS": 2.15, "r²SCAN": 1.38}, "level_above_valence_band_eV": {"HSE06": 0.34, "DD-r²SCAN": 0.41, "HISS": 0.35, "r²SCAN": 0.37}, "distance_between_the_minima_u½Å": {"HSE06": 1.16, "DD-r²SCAN": 1.16, "HISS": 0.96, "r²SCAN": 1.09}, "longest_move_of_an_atom_Å": {"HSE06": 0.05, "DD-r²SCAN": 0.05, "HISS": 0.04, "r²SCAN": 0.05}, "states": [{"charge": 0, "net_spin_μB": 2, "structure_in_HSE06": "One Co lies on a 4-fold site of B, with 4 As at 2.25 Å.", "relaxation_energy_eV": {"HSE06": 0.07, "DD-r²SCAN": 0.07, "HISS": 0.09, "r²SCAN": 0.06}, "phonon_energy_meV": {"HSE06": 22, "DD-r²SCAN": 22, "HISS": 29, "r²SCAN": 21}, "Huang_Rhys_factor": {"HSE06": 3.3, "DD-r²SCAN": 3.4, "HISS": 2.9, "r²SCAN": 2.7}}, {"charge": -1, "net_spin_μB": 3, "structure_in_HSE06": "One Co lies on a 4-fold site of B, with 4 As at 2.25 Å.", "relaxation_energy_eV": {"HSE06": 0.09, "DD-r²SCAN": 0.09, "HISS": 0.1, "r²SCAN": 0.08}, "phonon_energy_meV": {"HSE06": 23, "DD-r²SCAN": 23, "HISS": 30, "r²SCAN": 23}, "Huang_Rhys_factor": {"HSE06": 3.7, "DD-r²SCAN": 3.7, "HISS": 3.3, "r²SCAN": 3.3}}], "electron_capture": {"reaction": "Co_B(0) + e⁻ → Co_B(-1)", "centre": "neutral", "energy_released_eV": {"HSE06": 1.48, "DD-r²SCAN": 1.47, "HISS": 1.8, "r²SCAN": 1.01}, "barrier_on_the_curves_eV": {"HSE06": "over 2.5", "DD-r²SCAN": "over 2.5", "HISS": "over 2.5", "r²SCAN": "over 2.5"}, "Marcus's_barrier_eV": {"HSE06": "over 2.5", "DD-r²SCAN": "over 2.5", "HISS": "over 2.5", "r²SCAN": "over 2.5"}, "emitted_light_eV": {"HSE06": 1.4, "DD-r²SCAN": 1.39, "HISS": 1.7, "r²SCAN": 0.93}, "its_width_at_0_K_eV": {"HSE06": 0.11, "DD-r²SCAN": 0.11, "HISS": 0.13, "r²SCAN": 0.11}, "absorbed_light_that_frees_the_carrier_eV": {"HSE06": 1.56, "DD-r²SCAN": 1.55, "HISS": 1.88, "r²SCAN": 1.07}, "doubts_on_the_cross_section": "In HSE06 the capture releases over three times its relaxation energy, where one vibration gives far too little, and other routes usually take over.", "direct_multiphonon_cross_section_at_300_K_cm²": {"HSE06": "under 1e-24", "DD-r²SCAN": "under 1e-24", "HISS": "under 1e-24", "r²SCAN": "under 1e-24"}, "in_HSE06": {"coupling_eV_per_u½Å": 0.0073, "coupling_taken_at": "Co_B(0)", "Sommerfeld_factor_at_300_K": 1.0}}, "hole_capture": {"reaction": "Co_B(-1) + h⁺ → Co_B(0)", "centre": "attractive", "energy_released_eV": {"HSE06": 0.34, "DD-r²SCAN": 0.41, "HISS": 0.35, "r²SCAN": 0.37}, "barrier_rests_on_an_extended_curve_in": "HSE06, DD-r²SCAN, HISS and r²SCAN", "barrier_on_the_curves_eV": {"HSE06": 0.32, "DD-r²SCAN": 0.47, "HISS": "0.2 to 0.6, by where the extension begins", "r²SCAN": "0.5 to 0.7, by where the extension begins"}, "Marcus's_barrier_eV": {"HSE06": 0.21, "DD-r²SCAN": 0.33, "HISS": 0.18, "r²SCAN": 0.34}, "emitted_light_eV": {"HSE06": 0.27, "DD-r²SCAN": 0.33, "HISS": 0.27, "r²SCAN": 0.31}, "its_width_at_0_K_eV": {"HSE06": 0.09, "DD-r²SCAN": 0.09, "r²SCAN": 0.07}, "absorbed_light_that_frees_the_carrier_eV": {"HSE06": 0.43, "DD-r²SCAN": 0.5, "HISS": 0.45, "r²SCAN": 0.45}, "doubts_on_the_cross_section": "In HSE06 the capture releases over three times its relaxation energy, where one vibration gives far too little, and other routes usually take over. An attractive centre often captures much faster through its hydrogen-like states.", "direct_multiphonon_cross_section_at_300_K_cm²": {"HSE06": 3.7e-16, "DD-r²SCAN": 1.5e-17}, "its_range_among_the_hybrids_in_decades": 1.4, "in_HSE06": {"coupling_eV_per_u½Å": 0.049, "coupling_taken_at": "Co_B(0)", "Sommerfeld_factor_at_300_K": 8.2, "coefficient_at_300_K_cm³_per_s": 6.3e-09, "cross_section_cm²": {"150 K": 5e-17, "450 K": 1.5e-15}, "its_activation_energy_near_300_K_eV": 0.09}}, "agreement_between_methods": {"the_level_lies": {"in the gap's lower half": "HSE06, DD-r²SCAN, HISS and r²SCAN"}, "the_lower_barrier_on_the_curves_is": {"the hole's": "HSE06 and DD-r²SCAN"}, "the_electron's_capture_is": {"inverted": "HSE06, DD-r²SCAN, HISS and r²SCAN"}, "the_hole's_capture_is": {"inverted": "HSE06, DD-r²SCAN, HISS and r²SCAN"}, "range_of_λ_among_the_hybrids_as_percent_of_its_mean": 17}, "atoms_in_HSE06": {"orbital_that_takes_the_carrier": "By Löwdin's projections at x = 0.5 and one k-point, which can make like atoms differ, it has 15% on As2 (mostly p), 11% on As4 (mostly p), 9% on Co1 (mostly d), 8% on As1 (mostly p) and 5% on As3 (mostly p), and 14% on the half of the atoms that is furthest from the defect.", "bonds_and_near_distances_that_change_most_Å_from_0_to_-1": ["As7–B3 2.068 → 2.049", "As8–B4 2.067 → 2.049", "B1–As6 2.067 → 2.049", "As5–B2 2.066 → 2.050", "B5–As9 2.066 → 2.049", "B6–As4 2.034 → 2.050"], "columns": "atom | place at x = 0, in Å from the defect's middle | move to x = 1, in Å | moments at x = 0 and 1, in μB | Bader charges likewise", "nearest_atoms": ["Co1 | 0.00 0.00 0.00 | 0.00 0.00 0.00 | 1.99 2.26 | 0.36 0.42", "As1 | 1.32 1.32 1.26 | -0.02 -0.02 0.04 | 0.03 0.08 | -0.28 -0.29", "As2 | -1.32 1.31 -1.26 | 0.02 -0.02 -0.04 | 0.02 0.08 | -0.28 -0.29", "As3 | 1.31 -1.32 -1.26 | -0.02 0.02 -0.04 | 0.02 0.08 | -0.28 -0.29", "As4 | -1.32 -1.32 1.26 | 0.02 0.02 0.04 | 0.01 0.08 | -0.28 -0.29", "B1 | 2.42 -0.01 -2.40 | 0.01 -0.01 -0.03 | 0.00 0.01 | 0.20 0.22", "B2 | -0.01 2.42 -2.40 | -0.01 0.01 -0.03 | 0.00 0.01 | 0.20 0.22", "B3 | -2.42 -0.01 2.40 | -0.01 -0.01 0.03 | 0.00 0.01 | 0.20 0.22", "B4 | -0.01 -2.42 2.40 | -0.01 -0.01 0.03 | 0.00 0.01 | 0.20 0.22", "B5 | 0.00 -2.43 -2.41 | 0.01 -0.01 -0.03 | 0.00 0.01 | 0.20 0.22", "B6 | -2.45 -2.45 0.00 | 0.02 0.02 0.01 | 0.01 0.01 | 0.22 0.22", "As5 | -1.20 3.61 -3.60 | 0.01 0.01 -0.01 | 0.00 0.01 | -0.20 -0.21", "As6 | 3.61 -1.20 -3.60 | 0.01 0.01 -0.01 | 0.00 0.01 | -0.20 -0.21", "As7 | -3.61 -1.20 3.60 | -0.01 0.00 0.01 | -0.01 0.01 | -0.20 -0.20", "As8 | -1.20 -3.61 3.60 | 0.00 -0.01 0.01 | 0.00 0.01 | -0.20 -0.20", "As9 | 1.20 -3.61 -3.60 | 0.00 -0.01 -0.01 | 0.00 0.01 | -0.20 -0.21"]}, "curves_in_HSE06": {"columns": "x | Q in u½Å | the cell's energy in eV above its own minimum, of Co_B(0) | of Co_B(-1). Brackets mark a point that the curve leaves out, as one charge's electrons are changing their state there or before it, and a dash one that wasn't obtained.", "points": ["-5.58 | -6.48 | 2.600 | 3.603", "-4.12 | -4.78 | 1.403 | 2.197", "-2.73 | -3.17 | 0.608 | 1.174", "-1.36 | -1.58 | 0.148 | 0.473", "0.00 | 0.00 | 0.000 | 0.085", "0.25 | 0.29 | 0.005 | 0.048", "0.50 | 0.58 | 0.019 | 0.021", "0.75 | 0.87 | 0.041 | 0.005", "1.00 | 1.16 | 0.072 | 0.000", "2.28 | 2.65 | (0.206) | 0.140", "3.65 | 4.24 | – | 0.601", "5.04 | 5.85 | – | 1.401", "6.49 | 7.54 | – | 2.602"]}, "repeats": {"HSE06_in_64_sites_at_one_k_point": {"level_above_valence_band_eV": 0.54, "distance_u½Å": 0.83, "relaxation_energies_eV": [0.09, 0.1], "barriers_eV": {"electron": "over 2.5"}, "sum_of_that_cell's_own_two_relaxation_energies_at_those_structures_eV": {"HSE06 in our DFT code": 0.185, "HSE06 in VASP 6.6.1, at 600 eV": 0.186, "the RPA on HSE06's orbitals, in our DFT code, for which one k-point is rough, above all in a narrow gap": 0.122}}, "HSE06_in_512_sites_at_one_k_point": {"level_above_valence_band_eV": 0.35, "distance_u½Å": 1.09, "relaxation_energies_eV": [0.08, 0.09], "barriers_eV": {"electron": "over 2.5"}, "cross_sections_at_300_K_cm²": {"electron": "under 1e-24", "hole": 8.1e-16}}, "electron's_barrier_in_HSE06_by_a_search_in_all_coordinates_eV": "over 2.5, by extrapolation"}, "host_crystal": {"primitive_cell_Å": ["2.3922 -2.3922 0.0000", "-2.3922 0.0000 -2.3922", "2.3922 2.3922 0.0000"], "supercell_matrix": [[-3, 0, 3], [-3, 0, -3], [-3, -6, -3]], "nearest_image_Å": 14.4, "means_over_directions_in_r²SCAN": {"optical_permittivity": 9.33, "static_permittivity": 9.39, "mean_longitudinal_optical_phonon_meV": 87}, "masses_of_one_band_and_valley_in_HSE06": {"electron": {"density_of_states": 0.35, "harmonic_mean": 0.28}, "hole": {"density_of_states": 0.47, "harmonic_mean": 0.22}}}, "notes_on_the_results": {"notes_with_values_in_HSE06_unless_they_name_another_method": ["In HISS the range of the hole's barrier includes an extension from a point at which two orbitals seem to mix, which tends to be too high.", "In HISS the curves leave out one or more points at or between the minima, from where the energy or slope breaks from their trend, so barriers beyond that are less sure."]}, "run_times": ["HSE06 relaxation and search for lower electronic states in our DFT code, 3 runs (216 atoms): 43 to 90 s each on one H100.", "HSE06 in our DFT code: both charges' relaxations, the points of both curves, and the searches for lower electronic states, 3 runs (64 to 512 atoms): 76 to 1,029 s each on one H100.", "HSE06 relaxation of the perfect supercell, and band edges in the primitive cell, in our DFT code, 3 runs (64 to 512 atoms): 9 to 20 s each on one H100.", "HSE06 electron–phonon couplings with the band edges in our DFT code, 2 runs (216 to 512 atoms): 176 to 1,287 s each on one H100.", "DD-r²SCAN in our DFT code: both charges' relaxations, the points of both curves, and the searches for lower electronic states (216 atoms): 860 s on one H100.", "DD-r²SCAN relaxation of the perfect supercell, and band edges in the primitive cell, in our DFT code (216 atoms): 26 s on one H100.", "HISS in our DFT code: both charges' relaxations, the points of both curves, and the searches for lower electronic states (216 atoms): 625 s on one H100.", "HISS relaxation of the perfect supercell, and band edges in the primitive cell, in our DFT code (216 atoms): 24 s on one H100.", "r²SCAN in our DFT code: both charges' relaxations, the points of both curves, and the searches for lower electronic states (216 atoms): 3,920 s on 32 vCPUs (Intel Xeon).", "r²SCAN relaxation of the perfect supercell, and band edges in the primitive cell, in our DFT code (216 atoms): 161 s on 32 vCPUs (Intel Xeon).", "HSE06 search for the two states' crossing in all coordinates, in our DFT code, 2 runs (216 atoms): 1,931 to 2,912 s each on one H100.", "two points in the RPA on HSE06's orbitals in our DFT code, in the small cell, 2 runs (64 atoms): 135 to 145 s each on one H100."]}